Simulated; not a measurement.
{"material": "P6₃/m Ti₃Se₄(10-10) on Pnma TiSi(001)", "family": "joints between two conductors", "design": {"substrate": "TiSi", "film": "Ti3Se4", "fit": 1}, "method": "One abrupt interface between two stoichiometric slabs in vacuum, at 0 K, with the film strained to the substrate. Indices are on the axes of each space group's standard setting. Each crystal was relaxed beforehand in r²SCAN+rVV10 in VASP. The learned potential PET-MAD ranked its faces and endings, and with D3 chose the arrangement, and but for magnetic metals and some other magnets set the film's thinning and inner displacements and each slab's far face, which DFT holds as they are. r²SCAN+rVV10 in our DFT code (PAW, 480 eV, dipole correction) relaxed up to 6 Å on each side of the interface, and the same atoms of each slab alone, for up to three pairs of endings. The values are those of the pair with the highest work of separation less the cost of its two cuts, which is the potential's less what the bare slabs gain in DFT.", "check_against_measurements": {"summary": "The works were compared with published values for 30 pairs. The 6 pairs of solid elements, whose values rest on estimated surface energies, were 0.27 J/m² off (root mean square), but the 24 of a metal on a carbide, nitride or boride, mostly measured as liquid drops and then raised by 28% (the median by which the solid metals' calculated surface energies exceed their liquids' measured surface tensions), were 1.3 J/m² too high on average, and their differences hardly beat predicting none (1.15 against 1.26 J/m²). The work functions of 41 faces, nearly all of elements, were 0.31 eV off, and 0.11 eV too low on average. Works between other compounds, and the distance, are unchecked. About a fifth of the library was added after this comparison: most of its magnets, ordered alloys and semimetals, every crystal of over 24 atoms, and those with Pr, Nd or a noble gas.", "properties": {"work of separation": {"bar": "missed, with an error in a change of 1.18 J/m², against a bar of 0.45 and 1.44 for predicting no change", "least_change_taken_as_resolved": "1.45 J/m²"}, "contact potential": {"bar": "missed, with an error in a change of 0.41 eV, against a bar of 0.30 and 0.82 for predicting no change", "least_change_taken_as_resolved": "0.45 eV"}}}, "warnings": ["Nothing tests how far the two crystals would react in time, or whether this interface could be grown. Other faces, endings or oxygen contents can give very different values."], "caution": "Some of these results are doubtful; see the notes after them.", "substrate": {"formula": "TiSi", "space_group": "Pnma", "lattice_lengths_A": [6.5, 3.627, 4.988], "face": "(001)", "cells_in_the_ending": 1, "outer_planes_before_relaxing": "TiSi, TiSi at 1.2 Å, TiSi at 2.5 Å", "on_the_relaxed_bare_face": "each element's outermost atom lies at a depth of 0.0 Å for Si and 0.1 Å for Ti", "bare_work_function_eV": 3.98}, "film": {"formula": "Ti3Se4", "space_group": "P6_3/m", "lattice_lengths_A": [9.857, 9.857, 3.568], "face": "(10-10)", "cells_in_the_ending": 1, "outer_planes_before_relaxing": "Ti, Se at 0.7 Å, Se at 1.5 Å, Ti at 2.2 Å", "on_the_relaxed_bare_face": "each element's outermost atom lies at a depth of 0.0 Å for Ti and 0.2 Å for Se", "note": "The lattice lengths are the unstrained crystal's, and the bare levels the strained film's.", "bare_work_function_eV": 3.59}, "fit": "2 cells of Ti₃Se₄(10-10) on 3 of TiSi(001), with [0001] along [010], in 70.7 Å² and 116 atoms; the film is strained by +1.7% and −1.1% in the plane and −0.3% along its normal", "values": {"work_of_separation_J_per_m2": 1.7, "shortest_distance_across_A": 2.52, "contact_potential_eV": -0.39}, "standard_errors": {}, "definitions": {"work_of_separation_J_per_m2": "The energy to part the interface into two relaxed slabs, with the film still strained.", "shortest_distance_across_A": "The shortest distance between an atom of the substrate and one of the film.", "contact_potential_eV": "The film's work function less the substrate's, on the bare faces that join."}, "search": ["the learned potential PET-MAD, with D3's dispersion, relaxed 48 placings of 3 pairs of endings, and has a work of separation of 1.82 J/m² for this one", "TiSi ends, before relaxing and in one cell of its face, in TiSi, TiSi at 1.2 Å, TiSi at 2.5 Å", "Ti₃Se₄ ends, before relaxing and in one cell of its face, in Ti, Se at 0.7 Å, Se at 1.5 Å, Ti at 2.2 Å"], "other_endings": ["in the same DFT with Ti₃Se₄ ending in Se₂, TiSe at 0.4 Å, Ti₂ at 1.7 Å, TiSe₂ at 3.0 Å, which ranks 0.54 J/m² behind: contact potential +0.67 eV and work of separation 1.16 J/m², with a bare work function of 4.65 eV for Ti₃Se₄ and Se–Ti nearest across (its joined cell's furthest atom, of Ti, moved 1.14 Å)", "in the same DFT with Ti₃Se₄ ending in Se, Ti at 1.5 Å, Se₂ at 3.1 Å, which ranks 0.67 J/m² behind: contact potential +1.08 eV and work of separation 1.06 J/m², with a bare work function of 5.06 eV for Ti₃Se₄ and Se–Ti nearest across (its joined cell's furthest atom, of Se, moved 2.96 Å; less sure, for a rearranged joined cell)"], "bonding": "shortest distance across 2.52 Å (Ti–Si, the film's atom first); contacts within 1.17 times their covalent radii and 0.7 Å of both atoms' shortest: Ti–Si 5.7 per nm² at 2.52–2.74 Å, Se–Ti 2.8 per nm² at 2.55–2.60 Å, Ti–Ti 4.2 per nm² at 2.82–3.03 Å", "structure": {"cell_A": [[3.627, 0.0, 0.0], [0.0, 19.499, 0.0], [0.0, 0.0, 43.2]], "symbols": "Ti Si Si Ti Ti Si Si Ti Ti Si Si Ti Ti Si Si Ti Ti Si Si Ti Ti Si Si Ti Ti Si Si Ti Ti Si Si Ti Ti Si Si Ti Ti Si Si Ti Ti Si Si Ti Ti Si Si Ti Ti Si Si Ti Ti Si Si Ti Ti Si Si Ti Se Se Se Ti Ti Ti Ti Se Se Se Ti Se Se Ti Se Se Se Ti Ti Ti Ti Se Se Se Ti Se Se Ti Se Se Se Ti Ti Ti Ti Se Se Se Ti Se Se Ti Se Se Se Ti Ti Ti Ti Se Se Se Ti Se Se Ti", "substrate_atoms": 60, "positions_from_the_learned_potential_A": [[0.9, 1.91, 7.56], [2.72, 0.22, 7.46], [2.72, 3.55, 8.39], [0.9, 5.38, 8.62], [2.72, 1.16, 9.91], [0.91, 2.98, 9.95], [0.91, 6.21, 11.02], [2.72, 4.4, 11.07], [0.91, 2.11, 12.36], [2.72, 0.29, 12.44], [2.72, 3.54, 13.49], [0.91, 5.35, 13.57], [2.74, 1.14, 14.87], [0.93, 2.96, 14.91], [0.93, 6.24, 16.0], [2.76, 4.4, 16.05], [1.0, 2.11, 17.27], [2.77, 0.29, 17.55], [2.86, 3.41, 18.47], [1.0, 5.25, 18.42], [0.9, 8.41, 7.56], [2.72, 6.72, 7.46], [2.72, 10.05, 8.39], [0.9, 11.88, 8.62], [2.72, 7.66, 9.91], [0.91, 9.48, 9.95], [0.91, 12.71, 11.02], [2.72, 10.9, 11.07], [0.91, 8.61, 12.36], [2.72, 6.79, 12.44], [2.72, 10.04, 13.49], [0.9, 11.85, 13.57], [2.73, 7.65, 14.86], [0.9, 9.45, 14.91], [0.85, 12.71, 15.98], [2.68, 10.9, 16.01], [0.89, 8.68, 17.32], [2.75, 6.86, 17.52], [2.65, 10.02, 18.47], [0.79, 11.78, 18.53], [0.9, 14.91, 7.56], [2.72, 13.22, 7.46], [2.72, 16.55, 8.39], [0.9, 18.38, 8.62], [2.72, 14.16, 9.91], [0.91, 15.98, 9.95], [0.91, 19.21, 11.02], [2.72, 17.4, 11.07], [0.91, 15.11, 12.36], [2.72, 13.29, 12.44], [2.72, 16.54, 13.49], [0.91, 18.34, 13.57], [2.69, 14.14, 14.85], [0.9, 15.95, 14.91], [0.93, 19.21, 16.0], [2.72, 17.39, 16.03], [0.86, 15.1, 17.3], [2.64, 13.26, 17.43], [2.71, 16.43, 18.48], [0.92, 18.17, 18.41], [1.59, 10.71, 35.74], [3.41, 13.76, 35.7], [3.41, 17.23, 35.34], [1.59, 15.46, 34.98], [3.41, 9.87, 34.2], [1.59, 12.66, 34.12], [3.41, 16.69, 32.81], [1.59, 14.87, 32.61], [1.59, 18.57, 32.64], [3.41, 11.79, 32.51], [3.41, 9.64, 30.96], [3.41, 16.94, 30.23], [1.59, 10.62, 29.43], [1.59, 17.92, 28.71], [1.6, 15.7, 27.28], [3.41, 8.91, 27.0], [3.41, 12.57, 26.84], [1.6, 10.79, 26.8], [3.46, 14.89, 25.65], [1.62, 17.54, 25.54], [3.5, 11.95, 24.45], [1.67, 10.18, 24.27], [1.72, 13.78, 24.0], [3.46, 16.79, 23.98], [0.04, 14.81, 22.31], [0.42, 12.73, 20.88], [1.85, 16.2, 21.2], [2.25, 14.16, 19.79], [1.59, 0.96, 35.74], [3.41, 4.01, 35.7], [3.41, 7.48, 35.34], [1.59, 5.71, 34.98], [3.41, 0.12, 34.2], [1.59, 2.91, 34.12], [3.41, 6.94, 32.81], [1.59, 5.12, 32.61], [1.59, 8.82, 32.64], [3.41, 2.04, 32.51], [3.41, 19.39, 30.96], [3.41, 7.19, 30.23], [1.59, 0.87, 29.43], [1.59, 8.17, 28.71], [1.6, 5.95, 27.28], [3.41, 18.66, 27.0], [3.41, 2.82, 26.84], [1.6, 1.04, 26.8], [3.37, 5.17, 25.68], [1.58, 7.78, 25.47], [3.31, 2.14, 24.41], [1.51, 0.36, 24.34], [1.48, 4.01, 24.18], [3.37, 6.96, 23.86], [3.23, 4.71, 22.46], [3.06, 2.19, 21.79], [1.37, 5.66, 20.92], [1.21, 3.2, 20.39]], "relaxed_positions_A": [[0.9, 1.91, 7.56], [2.72, 0.22, 7.46], [2.72, 3.55, 8.39], [0.9, 5.38, 8.62], [2.72, 1.16, 9.91], [0.91, 2.98, 9.95], [0.91, 6.21, 11.02], [2.72, 4.4, 11.07], [0.91, 2.11, 12.36], [2.72, 0.29, 12.44], [2.72, 3.54, 13.49], [0.91, 5.36, 13.58], [2.74, 1.13, 14.9], [0.93, 2.97, 14.92], [0.93, 6.24, 16.02], [2.76, 4.4, 16.08], [1.01, 2.1, 17.26], [2.77, 0.25, 17.63], [2.86, 3.37, 18.48], [1.01, 5.19, 18.44], [0.9, 8.41, 7.56], [2.72, 6.72, 7.46], [2.72, 10.05, 8.39], [0.9, 11.88, 8.62], [2.72, 7.66, 9.91], [0.91, 9.48, 9.95], [0.91, 12.71, 11.02], [2.72, 10.9, 11.07], [0.91, 8.61, 12.36], [2.72, 6.79, 12.44], [2.72, 10.04, 13.49], [0.9, 11.86, 13.58], [2.73, 7.65, 14.88], [0.9, 9.46, 14.93], [0.86, 12.69, 16.0], [2.68, 10.88, 16.04], [0.88, 8.69, 17.35], [2.75, 6.82, 17.53], [2.65, 10.03, 18.51], [0.77, 11.8, 18.59], [0.9, 14.91, 7.56], [2.72, 13.22, 7.46], [2.72, 16.55, 8.39], [0.9, 18.38, 8.62], [2.72, 14.16, 9.91], [0.91, 15.98, 9.95], [0.91, 19.21, 11.02], [2.72, 17.4, 11.07], [0.91, 15.11, 12.36], [2.72, 13.29, 12.44], [2.72, 16.54, 13.49], [0.91, 18.35, 13.58], [2.69, 14.12, 14.86], [0.9, 15.95, 14.92], [0.93, 19.19, 16.02], [2.73, 17.39, 16.05], [0.87, 15.09, 17.3], [2.64, 13.23, 17.46], [2.72, 16.39, 18.48], [0.93, 18.12, 18.47], [1.58, 10.77, 35.81], [3.39, 13.82, 35.78], [3.39, 17.3, 35.41], [1.57, 15.53, 35.06], [3.39, 9.93, 34.27], [1.58, 12.72, 34.19], [3.39, 16.76, 32.89], [1.58, 14.93, 32.68], [1.57, 18.63, 32.72], [3.39, 11.86, 32.59], [3.39, 9.71, 31.03], [3.39, 17.01, 30.31], [1.57, 10.68, 29.51], [1.58, 17.98, 28.79], [1.58, 15.77, 27.36], [3.39, 8.97, 27.07], [3.39, 12.63, 26.92], [1.58, 10.85, 26.87], [3.44, 14.94, 25.73], [1.6, 17.63, 25.61], [3.47, 12.03, 24.48], [1.64, 10.25, 24.35], [1.7, 13.86, 24.09], [3.44, 16.84, 24.06], [-0.0, 14.85, 22.4], [0.34, 12.78, 20.96], [1.81, 16.24, 21.25], [2.17, 14.21, 19.78], [1.58, 1.02, 35.81], [3.39, 4.07, 35.78], [3.39, 7.55, 35.41], [1.57, 5.78, 35.06], [3.39, 0.18, 34.27], [1.58, 2.97, 34.19], [3.39, 7.01, 32.89], [1.58, 5.18, 32.68], [1.57, 8.88, 32.72], [3.39, 2.11, 32.59], [3.39, 19.46, 31.03], [3.39, 7.26, 30.31], [1.57, 0.93, 29.51], [1.58, 8.23, 28.79], [1.58, 6.02, 27.36], [3.39, 18.72, 27.07], [3.39, 2.88, 26.92], [1.58, 1.1, 26.87], [3.34, 5.22, 25.76], [1.56, 7.86, 25.55], [3.3, 2.24, 24.47], [1.5, 0.46, 24.41], [1.47, 4.09, 24.24], [3.35, 7.02, 23.95], [3.21, 4.77, 22.51], [3.07, 2.26, 21.86], [1.34, 5.66, 20.92], [1.21, 3.15, 20.37]], "largest_force_eV_per_A": 0.058}, "notes_on_the_results": {"warnings": ["The joined cell has rearranged, moving an atom of Ti in Ti₃Se₄ by 1.3 Å, and another search could end elsewhere."]}, "run_times": ["structure search with the learned potential PET-MAD and D3 (116 atoms): 228 s on 16 vCPUs (AMD EPYC).", "r²SCAN+rVV10 relaxation of a slab in our DFT code, 7 runs (56 to 116 atoms): 87 to 1,186 s each on 16 vCPUs (AMD EPYC, Intel Xeon).", "r²SCAN+rVV10 single point of a slab in our DFT code, 7 runs (56 to 116 atoms): 34 to 417 s each on 16 vCPUs (AMD EPYC, Intel Xeon)."]}